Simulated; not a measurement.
{"film": "Rh", "face": "Rh(111)", "precursor": "Rh(hfac)(CO)2", "co_reactants": ["O2", "CH3OH"], "abbreviations": {"Hhfac": "hexafluoroacetylacetone (enol), C5H2O2F6", "hfac": "hexafluoroacetylacetonate, C5HO2F6"}, "about": "A calculated cycle of thermal atomic layer deposition (ALD), in growth on one face of the film itself, so it says nothing of nucleation on another material. Its values are calculated, and use a measurement only where they say so. The precursor and the process may never have been tried, and volatility wasn't calculated. * marks an adsorbed species, (g) a gas and (s) a solid. Formulas show which atoms are joined, and no multiple bonds.", "caveat": "In rev-vdW-DF2's tests of this slab with Cl, CO and an adatom, a finer k-mesh than the energies' moved an energy of adsorption by up to 0.01 eV (0.6%), a wider cell (where the site was the same) by 0.04 eV (2.1%), and more held layers by 0.06 eV (3.0%), where the percentages are of those energies' mean size. The clean slab has no moment in rev-vdW-DF2, but r²SCAN+rVV10 has a magnetic state that is 3 meV an atom lower, which isn't used.", "series": ["Thermal ALD on Rh(111) with O2 and then CH3OH, in which the metal's precursor changes", "Thermal ALD on Rh(111) from Rh(hfac)(CO)2, in which the co-reactant changes", "Thermal ALD from Rh(hfac)(CO)2 and O2 and then CH3OH, in which the film or its face changes"], "conditions": "Rh(hfac)(CO)2 at 10 Pa for 2 s, then O2 at 100 Pa for 10 s, then CH3OH at 100 Pa for 10 s, each followed by 5 s in vacuum.", "method": {"slab": "The slab was cut from the crystal at rev-vdW-DF2's lattice (a = 3.811 Å), and is 6.6 Å thick, with its lowest 50% of atoms held.", "dft": "Plane-wave PAW DFT in our DFT code. Each adsorbed fragment and each step was calculated alone on a slab about 11 to 14 Å wide. Learned potentials proposed poses and paths, and rev-vdW-DF2 gave the structures and the adsorbates' harmonic vibrations. r²SCAN+rVV10, optB88-vdW and RPBE are single points on those. optB88-vdW is close kin to rev-vdW-DF2, so their agreement shows little. RPBE has no dispersion, and can leave a molecule unbound on those structures, which acts as a false barrier to its landing, so its kinetics means little for bulky precursors. r²SCAN+rVV10 would make this slab a magnet, so for states with a moment it ran without spin, and rev-vdW-DF2's change with spin was added. ", "network": "The steps were listed by rule: the loss of each ligand, the scissions of small fragments, chosen transfers of H and of ligands, and the ways to volatile products. A step outside that list may be faster. A metal complex or silane that any of our cycles doses is taken only in the pose in which it lands, even where a step makes it on the face. Some have a form that is lower by 0.2 to about 2 eV, so such a step can be far too slow. A larger ligand breaks down only by the one or two routes that a rough search with the learned potential PET-MAD found easiest, and takes H in one order. That choice matters: for one Ru precursor, adding other cycles' carbon fragments cut the growth 7 to 600 times, and the precursor's own deposition thousands of times.", "rates": "Harmonic transition-state theory, on the adsorbates' own modes less a saddle's lowest, with those under 50 cm⁻¹ raised to that, and ideal gases with their full entropy. There's no tunnelling, and equivalent paths count once. Diffusion and a molecule's landing in its adsorbed state are assumed to have no barrier. An atom joins or leaves a solid, with no barrier, as a bare adatom. On a flat face a lone one usually lies well above the solid, so the last ligand may leave more easily at a real step or island. A metal atom can also do so with one of the face's O, as at a kink, and in a further run with one halogen. Either can give etching, which may or may not be real. Where DFT's layers of a compound film's own elements, or of Al or Zn, gather into islands, atoms also pass straight between those and the solids, which can speed etching as well as growth, though a step's values are a lone adatom's. Other atoms first have to leave theirs.", "simulation": "Our own mean-field rate equations, with 15 sites a nm² and nothing fitted to measurements, ran from the clean face for up to 100 cycles. Residues can go on building up for thousands, so even a growth that isn't marked as still changing may later fall, or stop. By-products never return, one with a metal, Si or B but no C or H leaves no faster than its vapour pressure in that functional allows (where it isn't also a reactant, and the calculated solids and 100 Pa of O2 can make it up; RPBE's is often many powers of ten above the others', and can give false etching), and the face keeps its structure. In a cycle, residues stay on top and block the face, and a solid that their chemical potentials favour is only noted. The precursor was also run by itself, on the steps that all its cycles on this face share, and once more with its metal's carbides, nitrides, oxides and phosphides free to grow and one atomic layer of the film within reach. Any carbon of its own can also become graphite, with no barrier, in a third such run, and in no other. In those three its own O, and its N except on a nitride, are crowded as its other fragments are. No other solid has a surface of its own, so the model can miss the growth of an oxide that ends a real window. The cycles ended sooner only where they repeated exactly, or were very slow to integrate. Any others are marked as still changing if their deposit varied by over 5% plus 0.005 atoms a nm² in the last 30, unless they swing. A swing's mean can depend on the time steps. Bare foreign adatoms that are under 1e-20 a site name no solid, unless the face also holds islands of them, or bare carbon chains.", "crowding": "A fragment's binding weakens as in DFT's layers of it, or of one with the same two or more atoms other than H, and steeply beyond the densest, which a small cell can make too sharp for a large ligand. Any other, and NH3, is raised by the layer's spreading pressure times its van der Waals footprint, and if it's volatile by at most its binding. Any attraction in DFT's layers is left out, unless single atoms gather into islands. A gas with a calculated vapour pressure counts as volatile above 1e-4 Pa, a sharp switch that can itself start or stop the growth. Only this cycle's own layers lend their curves, so another cycle on this face may crowd the same fragment differently. A molecule that may lie on top of the layer takes almost no room, so one that evaporates slowly can pile up past a layer. A metal complex's saddle is raised as its reactants are, and any other by the mean of its two sides. There are no hydrogen bonds between unlike species, so NH3 and H2O are hindered too much. In 5678 of our rev-vdW-DF2 calculations of a fragment or a saddle in a layer of another, made after this rule was chosen, the mean rise was 0.52 eV, and 0.80 eV by this rule, whose mean error was 0.50 eV (77% of the rises' mean size). 40% of those layers were of O, CO, Cl or F, and 75% on pure metals. A full layer can jam, since a step's products need their whole size in it, which can give a false lack of growth. Growth can be very sensitive to those sizes: making one residue 7% smaller cut one cycle's a hundredfold, and giving fragments that differ only in H their own sizes, in place of one, moved some onsets by over 200 K, in several functionals alike. The model also assumes that H crowds only H, that bare metal atoms crowd only each other, that a co-reactant's own O, N, halogen, Si, B, Al or Zn species crowd only each other (but for O beside a halide or oxide precursor), and that all the rest crowd each other. In DFT's layers those groups do crowd each other. The assumption stands in for a real layer's defects and for reactions on top of it, so the groups' amounts can add up to more than a real face holds. One further run has a single group. Where a layer was calculated in two cells, and its lone fragment binds more strongly in the wider one than in the narrower, that gain is left out, as is any smaller repulsion."}, "checks_against_measurements": ["This model missed our pass mark against published processes (70% of each outcome right, and temperatures within 50 K, better than guessing their median and 75% in order). So did an earlier version, whose cases guided its changes. It ran at its own doses, on flat faces, and is fitted to no case, but wasn't built blind to any. Growth counted, self-limited or not, at any temperature that the paper tried, unless one foreign solid stayed favoured. The figures are rev-vdW-DF2's. Its new cases are too few for a pass. Of 6 processes that grew the metal, it grew it in 3, but all of those are just old cases with one more dose. In 6 that grew an oxide or a nitride, it grew no metal, but nothing else either. For 7 precursors, its temperatures of decomposition were a mean 219 K from the published ones (42% of the absolute temperature; +162 K with its sign), or 120 K (23%; +40 K) if their carbon can become graphite, against 85 K for guessing their median. Many of the published ones are only upper bounds, and one is disputed. On the old cases, which are no test of the changes, it grew the metal in 19 of the 24 that did (RPBE in 4, and rev-vdW-DF2 in 2 if every adsorbate crowds every other), and wrongly in 3 of the 11 that didn't. It was off by 78 K (16%; +58 K) in 18 lowest reported temperatures of growth, against 47 K for guessing, and by 267 K (50%; +255 K) in 8 of decomposition, or 126 K (24%; +37 K) with graphite, against 86 K. Temperatures outside 50 to 650 °C count as those ends, and without graphite 9 of the 15 precursors didn't decompose below 650 °C. Most of the processes that grew the metal burn the ligands of Ru, Rh or Ir, and none confirms the model's growth from a chloride, or of a silicide or an aluminide.", "Against the tabulated enthalpies of 26 whole reactions of 12 precursors (halides, carbonyls and RuO₄), for each molecule of precursor, the mean absolute error was 1.57 eV (47% of the mean size) in rev-vdW-DF2, 1.59 (47%) in r²SCAN+rVV10, 1.94 (57%) in optB88-vdW and 1.76 (52%) in RPBE. Every one was too far uphill in every method, so the methods' spread doesn't show this error. VASP repeated three of them in all but RPBE, and was a further 0.05 to 0.36 eV uphill (2% to 13% of the error). In rev-vdW-DF2, 93 differences between them of over 0.3 eV (5.1 on average) were 15% off, and 95% had the right sign. So rev-vdW-DF2 missed our pass mark (0.5 eV and 15%). For 3 that burn two precursors' ligands, the mean absolute error was 5.53 eV (8.9% of the mean size) in rev-vdW-DF2, 4.46 (7.1%) in r²SCAN+rVV10, 5.67 (9.1%) in optB88-vdW and 4.88 (7.8%) in RPBE. So rev-vdW-DF2 missed our pass mark (the same).", "Against 15 barriers of small molecules on Ru, Rh, Ir and NiAl, derived from measurements (three are those of functionals that match molecular beams, one of them RPBE), the mean absolute error was 0.41 eV (46% of the mean size) in rev-vdW-DF2, 0.50 (55%) in r²SCAN+rVV10, 0.35 (39%) in optB88-vdW and 0.16 (18%) in RPBE. On average rev-vdW-DF2 put the 7 from the gas 0.56 eV (77%) too low, the 5 splittings on the surface 0.29 eV (31%) too low and the 3 recombinations 0.28 eV (22%) too high. In rev-vdW-DF2, 29 differences between them of over 0.2 eV (0.87 on average) were 58% off, and 86% had the right sign. So rev-vdW-DF2 missed our pass mark (0.2 eV and 25%, with differences under 50% off and 85% right in sign). RPBE met it. Trends between faces are barely tested. No measured case had a halogen, a precursor or a large ligand, or was on Mo or a silicide.", "Against 9 binding energies of H, O and small molecules on Ru, Rh and Ir, derived from measurements, the mean absolute error was 0.33 eV (29% of the mean size) in rev-vdW-DF2, 0.49 (43%) in r²SCAN+rVV10, 0.33 (29%) in optB88-vdW and 0.29 (25%) in RPBE. In rev-vdW-DF2, all of them were too strong. RPBE's error is mostly that of NH₃ and two alkanes, which it binds too weakly or not at all. In rev-vdW-DF2, 7 differences between them of over 0.2 eV (0.61 on average) were 25% off, and 100% had the right sign. So rev-vdW-DF2 missed our pass mark (0.2 eV and 25%, with differences under 50% off and 85% right in sign). Trends between faces are barely tested. No measured case had a halogen, a precursor or a large ligand, or was on Mo or a compound."], "this_network": {"fragments": 69, "steps": {"with a saddle": 122, "with no saddle on their lowest proposed path": 2, "with an estimated top": 2, "dropped, since a fragment of theirs falls apart by itself": 1, "left out for want of a value": 1}, "layers": 12, "left_out": ["CH2* + O* → CH* + OH*"]}, "how_steps_are_given": "Each functional's list is the reaction energy and the barrier (electronic, in eV), and log10 of the rate constant per second at 200, 300 and 400 °C. All are for the bare face, and count from reactants that lie apart, so crowding changes them. A rate is the constant times each reactant's coverage, and a landing's is for one site at its dose's pressure. The bonds and the prefactor are rev-vdW-DF2's, and the prefactor goes with the electronic barrier at 300 °C. The lists of fastest steps rank only scissions, chosen transfers and desorption, and not additions or most other reverse steps, which may be faster.", "cycle": {"simulation": "rev-vdW-DF2's at 300 °C", "outcome": "self-limited growth", "its last cycle's balance for each Rh atom, to two figures, without traces but with side reactions, which an endless supply of gas can make huge": "Rh(hfac)(CO)2(g) + 23 CH3OH(g) + 3.6 O2(g) → Rh(s) + 0.91 CF3CHO(g) + CF2O(g) + 3.8 CO2(g) + 23 CO(g) + 43 H2(g) + 1.3 H2O(g) + 1.2 HF(g)", "route": "One closed route along that cycle's net flows, for one unit of Rh. Others run beside it, so its net reaction needn't be the balance. On balance this route takes up no CH3OH.", "net": {"reaction": "Rh(hfac)(CO)2(g) + 5/4 O2(g) → Rh(s) + CF3CHO(g) + 3/2 CF2O(g) + 1/2 CO2(g) + 3 CO(g)", "electronic energy, and free energy at 200, 300 and 400 °C with each gas at 1 bar, in eV": {"rev-vdW-DF2": [-1.97, -5.15, -5.76, -6.36], "r²SCAN+rVV10": [-1.58, -4.76, -5.37, -5.97], "optB88-vdW": [-2.01, -5.2, -5.8, -6.4], "RPBE": [-2.47, -5.65, -6.26, -6.86]}, "agreement": "The functionals agree on the sign at 300 °C, where they differ by up to 0.89 eV, or 15% of its mean size.", "by_other_methods": {"about": "Enthalpy at 298 K, partly from measurement. The gases and the solid's free atoms are in each method, in Gaussians, with rev-vdW-DF2's vibrations. The atoms condense by their elements' measured enthalpies of sublimation (CRC Handbook, 2000), and a compound forms from its elements in rev-vdW-DF2. It has no spin–orbit coupling, whose lowering of a heavy atom would put deposition further downhill. No rate or simulation uses it. Against the tabulated enthalpies of 12 reductions of gaseous halides and oxides by H₂, the mean absolute error was 0.46 eV (20% of the mean size) in ωB97M-V, 0.55 (23%) in ωB97M(2) and 0.35 (15%) in CCSD(T). So ωB97M-V missed our pass mark (0.5 eV and 15%). On the 26 reactions by which the slabs' methods were checked, the mean absolute error was 0.72 eV (21% of the mean size) in ωB97M-V, 0.85 (25%) in ωB97M(2) and 0.32 (9.4%) in CCSD(T). On the 3 that burn ligands, the mean absolute error was 1.68 eV (2.7% of the mean size) in ωB97M-V, 1.68 (2.7%) in ωB97M(2) and 0.32 (2.1%) in CCSD(T) (on the 1 that gave a value). No scored case had Rh or Ir.", "enthalpy_at_25_°C_eV": {"CCSD(T)": -3.56, "ωB97M-V": -3.79, "ωB97M(2)": -3.27}}}, "doses": [{"dose": "Rh(hfac)(CO)2", "sum": "Rh(hfac)(CO)2(g) → Rh(s) + CF3CHO(g) + 3 CO(g) + 2 CF* + F*", "steps": [{"step": "Rh(hfac)(CO)2(g) → Rh(hfac)(CO)2*", "rev-vdW-DF2": [-3.38, 0.0, 3.6, 3.6, 3.5], "r²SCAN+rVV10": [-4.25, 0.0, 3.6, 3.6, 3.5], "optB88-vdW": [-3.41, 0.0, 3.6, 3.6, 3.5], "RPBE": [-0.41, 0.0, 1.5, 0.8, 0.3]}, {"step": "Rh(hfac)(CO)2* → Rh(CO)2* + hfac*", "rev-vdW-DF2": [0.13, 0.87, 3.9, 5.5, 6.6], "r²SCAN+rVV10": [0.09, 0.89, 3.7, 5.3, 6.4], "optB88-vdW": [0.23, 0.9, 3.6, 5.2, 6.4], "RPBE": [0.11, 0.88, 3.8, 5.4, 6.5], "bonds_at_the_saddle": "Rh–O 2.37 Å", "log10_prefactor": 13.1}, {"step": "hfac* → CHC(CF3)O* + CF3CO*", "rev-vdW-DF2": [-0.02, 0.72, 6.4, 7.7, 8.6], "r²SCAN+rVV10": [-0.02, 0.78, 5.7, 7.1, 8.1], "optB88-vdW": [0.06, 0.77, 5.8, 7.2, 8.2], "RPBE": [-0.26, 0.6, 7.7, 8.8, 9.5], "bonds_at_the_saddle": "C–C 1.93 Å", "log10_prefactor": 14.0}, {"step": "CHC(CF3)O* → CC(CF3)O* + H*", "rev-vdW-DF2": [-0.05, 0.52, 8.6, 9.4, 10.0], "r²SCAN+rVV10": [-0.11, 0.52, 8.7, 9.5, 10.0], "optB88-vdW": [0.02, 0.59, 7.9, 8.8, 9.5], "RPBE": [-0.01, 0.57, 8.1, 9.0, 9.6], "bonds_at_the_saddle": "C–H 1.61 Å", "log10_prefactor": 14.0}, {"step": "CC(CF3)O* → CF3CO* + C*", "rev-vdW-DF2": [-0.1, 0.69, 6.0, 7.2, 8.1], "r²SCAN+rVV10": [-0.23, 0.67, 6.2, 7.4, 8.2], "optB88-vdW": [-0.08, 0.71, 5.8, 7.0, 7.9], "RPBE": [0.02, 0.7, 5.9, 7.1, 8.0], "bonds_at_the_saddle": "C–C 2.03 Å", "log10_prefactor": 13.3}, {"step": "CF3CO* + H* → CF3CHO*", "rev-vdW-DF2": [0.45, 0.7, 4.9, 6.3, 7.2], "r²SCAN+rVV10": [0.49, 0.74, 4.5, 5.9, 6.9], "optB88-vdW": [0.36, 0.69, 5.0, 6.3, 7.3], "RPBE": [0.43, 0.67, 5.2, 6.5, 7.4], "bonds_at_the_saddle": "C–H 1.38 Å", "log10_prefactor": 12.4}, {"step": "CF3CHO* → CF3CHO(g)", "rev-vdW-DF2": [1.24, 1.24, 5.6, 7.7, 9.2], "r²SCAN+rVV10": [1.63, 1.63, 1.5, 4.4, 6.4], "optB88-vdW": [1.29, 1.29, 5.1, 7.4, 8.9], "RPBE": [0.15, 0.15, 13.0, 13.1, 13.1], "log10_prefactor": 18.7}, {"step": "CF3CO* → CF3* + CO*", "rev-vdW-DF2": [-0.88, 1.38, -0.8, 1.7, 3.5], "r²SCAN+rVV10": [-0.92, 1.41, -1.0, 1.5, 3.3], "optB88-vdW": [-0.89, 1.4, -0.9, 1.6, 3.4], "RPBE": [-0.99, 1.37, -0.7, 1.8, 3.6], "bonds_at_the_saddle": "C–C 2.02 Å", "log10_prefactor": 13.9}, {"step": "Rh(CO)2* → Rh(CO)* + CO*", "rev-vdW-DF2": [0.16, 0.29, 10.0, 10.6, 11.0], "r²SCAN+rVV10": [0.25, 0.35, 9.4, 10.1, 10.5], "optB88-vdW": [0.13, 0.24, 10.6, 11.0, 11.4], "RPBE": [0.0, 0.12, 11.8, 12.0, 12.2], "bonds_at_the_saddle": "Rh–O 3.14 Å", "log10_prefactor": 13.1}, {"step": "CF3* → CF2* + F*", "rev-vdW-DF2": [-0.09, 0.35, 9.2, 9.8, 10.3], "r²SCAN+rVV10": [-0.21, 0.34, 9.3, 9.9, 10.3], "optB88-vdW": [-0.09, 0.34, 9.3, 9.9, 10.4], "RPBE": [0.11, 0.45, 8.1, 8.9, 9.5], "bonds_at_the_saddle": "C–F 1.94 Å", "log10_prefactor": 12.9}, {"step": "Rh(CO)* → Rh* + CO*", "rev-vdW-DF2": [0.14, 0.35, 9.2, 9.9, 10.3], "r²SCAN+rVV10": [0.17, 0.31, 9.6, 10.2, 10.6], "optB88-vdW": [0.18, 0.34, 9.3, 9.9, 10.4], "RPBE": [0.25, 0.42, 8.5, 9.3, 9.8], "bonds_at_the_saddle": "Rh–C 2.54 Å", "log10_prefactor": 12.9}, {"step": "CF2* → CF* + F*", "rev-vdW-DF2": [-0.68, 0.38, 9.0, 9.7, 10.2], "r²SCAN+rVV10": [-0.83, 0.38, 9.0, 9.7, 10.2], "optB88-vdW": [-0.67, 0.36, 9.2, 9.8, 10.3], "RPBE": [-0.57, 0.43, 8.5, 9.2, 9.8], "bonds_at_the_saddle": "F–C 1.85 Å", "log10_prefactor": 13.0}, {"step": "CO* → CO(g)", "times": "3", "rev-vdW-DF2": [2.1, 2.1, -5.7, -1.9, 0.7], "r²SCAN+rVV10": [2.3, 2.3, -7.8, -3.7, -0.8], "optB88-vdW": [2.0, 2.0, -4.6, -1.0, 1.5], "RPBE": [1.58, 1.58, -0.2, 2.7, 4.6], "log10_prefactor": 16.6}, {"step": "C* + F* → CF*", "rev-vdW-DF2": [-0.44, 1.05, 1.6, 3.5, 4.9], "r²SCAN+rVV10": [-0.21, 1.28, -0.8, 1.5, 3.2], "optB88-vdW": [-0.41, 1.06, 1.5, 3.4, 4.8], "RPBE": [-0.61, 0.95, 2.6, 4.4, 5.6], "bonds_at_the_saddle": "C–F 1.92 Å", "log10_prefactor": 12.8}, {"step": "Rh* → Rh(s)", "reaction_energy_eV": {"rev-vdW-DF2": -1.55, "r²SCAN+rVV10": -1.62, "optB88-vdW": -1.47, "RPBE": -1.36}}]}, {"dose": "O2", "sum": "5/4 O2(g) + 2 CF* + F* → 3/2 CF2O(g) + 1/2 CO2(g)", "steps": [{"step": "O2(g) → O2*", "times": "5/4", "rev-vdW-DF2": [-1.7, 0.0, 5.2, 5.1, 5.1], "r²SCAN+rVV10": [-1.71, 0.0, 5.2, 5.1, 5.1], "optB88-vdW": [-1.73, 0.0, 5.2, 5.1, 5.1], "RPBE": [-0.92, 0.0, 5.2, 5.1, 5.1]}, {"step": "O2* → 2 O*", "times": "5/4", "rev-vdW-DF2": [-2.72, 0.09, 12.3, 12.4, 12.5], "r²SCAN+rVV10": [-2.93, 0.15, 11.6, 11.9, 12.0], "optB88-vdW": [-2.72, 0.08, 12.4, 12.5, 12.6], "RPBE": [-2.58, 0.11, 12.0, 12.2, 12.3], "bonds_at_the_saddle": "O–O 1.65 Å", "log10_prefactor": 13.2}, {"step": "CF* + O* → CFO*", "times": "1/2", "rev-vdW-DF2": [0.27, 1.79, -5.7, -2.4, 0.0], "r²SCAN+rVV10": [0.32, 1.88, -6.7, -3.2, -0.7], "optB88-vdW": [0.21, 1.78, -5.6, -2.3, 0.0], "RPBE": [0.08, 1.78, -5.6, -2.3, 0.1], "bonds_at_the_saddle": "O–C 1.86 Å", "log10_prefactor": 13.4}, {"step": "CFO* → CO* + F*", "times": "1/2", "rev-vdW-DF2": [-0.79, 0.27, 10.4, 10.9, 11.3], "r²SCAN+rVV10": [-0.91, 0.33, 9.8, 10.4, 10.9], "optB88-vdW": [-0.8, 0.23, 10.9, 11.3, 11.6], "RPBE": [-0.71, 0.14, 11.9, 12.1, 12.3], "bonds_at_the_saddle": "C–F 1.44 Å", "log10_prefactor": 13.3}, {"step": "CF* + F* → CF2*", "times": "3/2", "rev-vdW-DF2": [0.68, 1.06, 1.3, 3.3, 4.7], "r²SCAN+rVV10": [0.83, 1.22, -0.3, 2.0, 3.5], "optB88-vdW": [0.67, 1.03, 1.6, 3.6, 4.9], "RPBE": [0.57, 1.0, 2.0, 3.9, 5.2], "bonds_at_the_saddle": "F–C 1.85 Å", "log10_prefactor": 12.7}, {"step": "CF2* + O* → CF2O*", "times": "3/2", "rev-vdW-DF2": [0.09, 1.05, 1.8, 3.7, 5.1], "r²SCAN+rVV10": [0.09, 1.13, 0.9, 3.0, 4.5], "optB88-vdW": [0.08, 1.03, 1.9, 3.9, 5.2], "RPBE": [0.06, 1.01, 2.1, 4.0, 5.4], "bonds_at_the_saddle": "O–C 2.05 Å", "log10_prefactor": 13.0}, {"step": "CF2O* → CF2O(g)", "times": "3/2", "rev-vdW-DF2": [0.57, 0.57, 11.4, 12.4, 13.0], "r²SCAN+rVV10": [0.88, 0.88, 8.2, 9.7, 10.7], "optB88-vdW": [0.61, 0.61, 11.0, 12.1, 12.8], "RPBE": [-0.31, 0.0, 13.0, 13.1, 13.1], "log10_prefactor": 17.4}, {"step": "CO* + O* → CO2*", "times": "1/2", "rev-vdW-DF2": [0.95, 1.43, -2.1, 0.6, 2.5], "r²SCAN+rVV10": [1.12, 1.54, -3.2, -0.3, 1.7], "optB88-vdW": [0.86, 1.39, -1.6, 1.0, 2.9], "RPBE": [0.38, 1.36, -1.2, 1.3, 3.1], "bonds_at_the_saddle": "O–C 1.78 Å", "log10_prefactor": 13.2}, {"step": "CO2* → CO2(g)", "times": "1/2", "rev-vdW-DF2": [0.17, 0.17, 12.3, 12.4, 12.5], "r²SCAN+rVV10": [0.27, 0.27, 11.3, 11.6, 11.8], "optB88-vdW": [0.23, 0.23, 11.7, 11.9, 12.1], "RPBE": [-0.11, 0.0, 13.0, 13.1, 13.1], "log10_prefactor": 14.0}]}]}, "competing_reactions": {"fastest_steps_of_each_reactant_and_ligand": {"Rh(hfac)(CO)2*": [{"step": "Rh(hfac)(CO)2* → Rh(hfac)(CO)* + CO*", "rev-vdW-DF2": [0.09, 0.4, 9.3, 10.0, 10.6], "r²SCAN+rVV10": [0.2, 0.44, 8.9, 9.7, 10.3], "optB88-vdW": [0.09, 0.38, 9.5, 10.2, 10.7], "RPBE": [-0.15, 0.27, 10.7, 11.2, 11.6], "bonds_at_the_saddle": "Rh–C 2.93 Å", "log10_prefactor": 13.5}, {"step": "Rh(hfac)(CO)2* → Rh(CO)2* + hfac*", "values": "as above"}, {"step": "Rh(hfac)(CO)2* → Rh(CF3C(O)CC(CF3)O)(CO)2* + H*", "rev-vdW-DF2": [0.29, 1.36, 0.4, 2.7, 4.3], "r²SCAN+rVV10": [0.29, 1.48, -0.8, 1.7, 3.5], "optB88-vdW": [0.41, 1.49, -0.9, 1.6, 3.4], "RPBE": [0.26, 1.28, 1.3, 3.4, 5.0], "bonds_at_the_saddle": "C–H 1.58 Å", "log10_prefactor": 14.7}, {"step": "Rh(hfac)(CO)2* → Rh(hfac)(CO)2(g)", "rev-vdW-DF2": [3.38, 3.38, -16.6, -10.3, -5.9], "r²SCAN+rVV10": [4.25, 4.25, -25.9, -17.9, -12.4], "optB88-vdW": [3.41, 3.41, -16.9, -10.5, -6.1], "RPBE": [0.41, 0.41, 13.0, 13.1, 13.1], "log10_prefactor": 19.5}], "O2*": [{"step": "O2* → 2 O*", "values": "as above"}, {"step": "O2* → O2(g)", "rev-vdW-DF2": [1.7, 1.7, -1.0, 2.1, 4.2], "r²SCAN+rVV10": [1.71, 1.71, -1.1, 2.0, 4.1], "optB88-vdW": [1.73, 1.73, -1.3, 1.8, 3.9], "RPBE": [0.92, 0.92, 7.3, 8.9, 10.0], "log10_prefactor": 17.0}], "CH3OH*": [{"step": "hfac* + CH3OH* → Hhfac* + CH3O*", "note": "Its lowest proposed path had no saddle. Any further barrier is the height of a pose on that path over the lowest one.", "rev-vdW-DF2": [-0.13, 0.11, 11.4, 11.5, 11.6], "r²SCAN+rVV10": [-0.16, 0.11, 11.5, 11.6, 11.7], "optB88-vdW": [-0.1, 0.13, 11.2, 11.4, 11.6], "RPBE": [0.05, 0.35, 8.9, 9.4, 9.9], "log10_prefactor": 12.5}, {"step": "CH3OH* → CH3OH(g)", "rev-vdW-DF2": [9.6, 10.7, 11.4], "r²SCAN+rVV10": [0.82, 0.82, 7.9, 9.2, 10.1], "optB88-vdW": [0.7, 0.7, 9.2, 10.3, 11.1], "RPBE": [0.03, 0.03, 13.0, 13.1, 13.1], "log10_prefactor": 16.5}, {"step": "CH3OH* → CH2OH* + H*", "rev-vdW-DF2": [-0.13, 0.68, 6.4, 7.4, 8.1], "r²SCAN+rVV10": [-0.22, 0.65, 6.8, 7.7, 8.4], "optB88-vdW": [-0.04, 0.79, 5.2, 6.4, 7.3], "RPBE": [0.12, 0.89, 4.1, 5.5, 6.5], "bonds_at_the_saddle": "C–H 1.47 Å", "log10_prefactor": 13.4}], "CO*": [{"step": "CO* → CO(g)", "values": "as above"}, {"step": "CO* → C* + O*", "rev-vdW-DF2": [0.96, 2.8, -16.9, -11.8, -8.2], "r²SCAN+rVV10": [0.79, 2.83, -17.2, -12.1, -8.4], "optB88-vdW": [1.0, 2.84, -17.4, -12.2, -8.5], "RPBE": [1.24, 3.04, -19.5, -13.9, -10.0], "bonds_at_the_saddle": "C–O 1.86 Å", "log10_prefactor": 12.8}], "hfac*": [{"step": "hfac* + CH3OH* → Hhfac* + CH3O*", "values": "as above"}, {"step": "hfac* → CHC(CF3)O* + CF3CO*", "values": "as above"}, {"step": "hfac* → CF3C(O)CC(CF3)O* + H*", "rev-vdW-DF2": [0.19, 0.84, 6.0, 7.4, 8.3], "r²SCAN+rVV10": [0.27, 0.91, 5.3, 6.8, 7.8], "optB88-vdW": [0.23, 0.94, 5.0, 6.5, 7.6], "RPBE": [-0.14, 0.83, 6.2, 7.5, 8.4], "bonds_at_the_saddle": "C–H 1.66 Å", "log10_prefactor": 14.8}]}, "the_precursor_alone": {"about": "One dose and purge of the precursor on the clean face at 400 °C, in rev-vdW-DF2's simulation.", "gases_given_off_less_taken_up_per_nm2": {"CO(g)": 10, "Rh(hfac)(CO)2(g)": -3.1, "CF3CHO(g)": 2.0, "HF(g)": 0.38, "H2(g)": 0.37}, "left_on_each_nm2": {"CF*": 5.8, "F*": 2.0, "CF3*": 1.5}, "one_of_its_routes": "Rh(hfac)(CO)2(g) → Rh(s) + CF3CHO(g) + 1/2 CF3* + 3 CO(g) + 3/2 CF*", "steps": [{"step": "Rh(hfac)(CO)2(g) → Rh(hfac)(CO)2*", "values": "as above"}, {"step": "Rh(hfac)(CO)2* → Rh(hfac)(CO)* + CO*", "values": "as above"}, {"step": "Rh(hfac)(CO)* → Rh(CO)* + hfac*", "rev-vdW-DF2": [0.21, 5.8, 7.0, 7.9], "r²SCAN+rVV10": [0.14, 0.6, 6.5, 7.6, 8.3], "optB88-vdW": [0.28, 0.72, 5.1, 6.4, 7.4], "RPBE": [0.25, 0.81, 4.2, 5.7, 6.7], "bonds_at_the_saddle": "Rh–O 2.77 Å", "log10_prefactor": 12.8}, {"step": "hfac* → CF3C(O)CC(CF3)O* + H*", "values": "as above"}, {"step": "CF3C(O)CC(CF3)O* → CC(CF3)O* + CF3CO*", "rev-vdW-DF2": [-0.26, 0.64, 6.4, 7.5, 8.3], "r²SCAN+rVV10": [-0.39, 0.61, 6.8, 7.8, 8.5], "optB88-vdW": [-0.15, 0.74, 5.4, 6.7, 7.6], "RPBE": [-0.13, 0.85, 4.2, 5.6, 6.7], "bonds_at_the_saddle": "C–C 1.95 Å", "log10_prefactor": 13.1}, {"step": "CC(CF3)O* → CF3CO* + C*", "values": "as above"}, {"step": "CF3CO* + H* → CF3CHO*", "values": "as above"}, {"step": "CF3CHO* → CF3CHO(g)", "values": "as above"}, {"step": "CF3CO* → CF3* + CO*", "values": "as above"}, {"step": "CF3* → CF2* + F*", "times": "1/2", "values": "as above"}, {"step": "Rh(CO)* → Rh* + CO*", "values": "as above"}, {"step": "CF2* → CF* + F*", "times": "1/2", "values": "as above"}, {"step": "CO* → CO(g)", "times": "3", "values": "as above"}, {"step": "C* + F* → CF*", "values": "as above"}, {"step": "Rh* → Rh(s)", "values": "as above"}]}, "by_thermodynamics": {"about": "Each reactant's most favourable overall reaction by itself or with the film, whatever its rate, among the calculated solids and this network's gases, by rev-vdW-DF2's free energy at 300 °C.", "Rh(hfac)(CO)2": {"reaction": "Rh(hfac)(CO)2(g) → Rh(s) + 15/4 C(s) + 5/4 CF4(g) + 2 CO2(g) + HF(g)", "electronic energy, and free energy at 200, 300 and 400 °C with each gas at 1 bar, in eV": {"rev-vdW-DF2": [-3.29, -5.35, -5.74, -6.13], "r²SCAN+rVV10": [-3.26, -5.31, -5.71, -6.1], "optB88-vdW": [-3.15, -5.2, -5.6, -5.99], "RPBE": [-2.98, -5.03, -5.43, -5.82]}, "agreement": "The functionals agree on the sign at 300 °C, where they differ by up to 0.31 eV, or 6% of its mean size."}, "O2": {"reaction": "Rh(s) + O2(g) → RhO2(s)", "electronic energy, and free energy at 200, 300 and 400 °C with each gas at 1 bar, in eV": {"rev-vdW-DF2": [-2.83, -1.84, -1.65, -1.45], "r²SCAN+rVV10": [-3.03, -2.04, -1.85, -1.66], "optB88-vdW": [-3.05, -2.07, -1.87, -1.68], "RPBE": [-1.83, -0.85, -0.65, -0.46]}, "agreement": "The functionals agree on the sign at 300 °C, where they differ by up to 1.22 eV, or 81% of its mean size."}, "CH3OH": {"reaction": "CH3OH(g) → 1/4 CO2(g) + 3/4 CH4(g) + 1/2 H2O(g)", "electronic energy, and free energy at 200, 300 and 400 °C with each gas at 1 bar, in eV": {"rev-vdW-DF2": [-0.68, -0.99, -1.04, -1.09], "r²SCAN+rVV10": [-0.7, -1.01, -1.06, -1.11], "optB88-vdW": [-0.68, -0.99, -1.04, -1.1], "RPBE": [-0.78, -1.09, -1.15, -1.2]}, "agreement": "The functionals agree on the sign at 300 °C, where they differ by up to 0.11 eV, or 10% of its mean size."}}, "decomposition_in_the_gas": {"method": "Single points in Gaussian bases in our DFT code, on PBE0-D3(BJ) structures, for the single steps that a search with the learned potential OrbMol-v2 found likeliest. Saddles have transition-state theory's rates, and bonds that break without one a ceiling, from rejoining at every collision. The rates are for 10 Pa of the vapour in 100 Pa of N2, and are forward ones alone, so less is lost where the products rejoin. Surfaces, chains and routes of several steps aren't counted, and can be far faster. Against 5 measured rates of silanes' and aluminium alkyls' eliminations at high pressure, the rates were off by a mean factor of 18.1 in ωB97M-V, 19.8 in PBE0-D3(BJ) and 86.0 in r²SCAN-D4. As free-energy barriers, in ωB97M-V, 8 differences between them of over 0.2 eV (0.68 on average) were 29% off, and 100% had the right sign. So ωB97M-V missed our pass mark (tenfold, with differences under 50% off and 85% right in sign). No transition metal's rate was checked, nor the slowing at low pressure. These rates aren't in the simulation.", "Rh(hfac)(CO)2": {"fastest_at_400_°C": "Rh(hfac)(CO)2 → Rh(hfac)(CO) + CO", "log10 of a ceiling on the calculated channels' forward rate per second at 200, 300 and 400 °C": {"ωB97M-V": [-3.6, 0.2, 2.9], "PBE0-D3(BJ)": [-6.6, -2.2, 0.8], "r²SCAN-D4": [-8.3, -3.6, -0.4], "ωB97M(2)": [-6.4, -2.1, 1.0], "CCSD(T)": [-5.9, -1.6, 1.3]}}, "O2": {"fastest_at_400_°C": "O2 → 2 O", "log10 of a ceiling on the calculated channels' forward rate per second at 200, 300 and 400 °C": {"ωB97M-V": [-48.3, -38.7, -32.0], "PBE0-D3(BJ)": [-49.1, -39.4, -32.5], "r²SCAN-D4": [-51.4, -41.2, -34.1], "ωB97M(2)": [-47.9, -38.4, -31.7], "CCSD(T)": [-45.8, -36.6, -30.2]}}, "CH3OH": {"fastest_at_400_°C": "CH3OH → CH3 + OH", "log10 of a ceiling on the calculated channels' forward rate per second at 200, 300 and 400 °C": {"ωB97M-V": [-27.2, -20.1, -15.0], "PBE0-D3(BJ)": [-26.3, -19.3, -14.4], "r²SCAN-D4": [-24.5, -17.9, -13.2], "ωB97M(2)": [-27.5, -20.3, -15.2], "CCSD(T)": [-26.8, -19.7, -14.8]}}}}, "simulated_growth": {"about": "Simulated every 25 °C. Growth is the metal's atoms a nm² in the last cycle, and counts from 0.15. It's unlimited, as in chemical vapour deposition, if it's over 30 or if a dose of the precursor by itself still deposits over a quarter as much after 200 to 1,900 s of it, on the shared steps, which lack any traps or routes that this cycle's add. That deposit may then still be changing, by tenfold or more. What one reactant deposits otherwise is named at about that share, and etching is a net loss of the metal. Such rates assume an endless supply of gas. Self-limited growth needn't be saturated, since the cycle may clear the residues that stop a reactant by itself. A window is where growth is self-limited, the metal's share of the deposit is within 9 at.% of the film's, the precursor doesn't go on depositing with its residues, and no foreign solid is named. One is named only if it's favoured at the end of every dose (in unlimited growth, of the precursor's), among the elements and the incomplete set of compounds, nearly all binary, that were calculated. The face also has to hold over one atom a nm² of each of its foreign elements, even if only in whole ligands, so a solid may be favoured within a window too. Of several, the one that gains most for each of its atoms is named, though another may be more stable. All four functionals put every checked deposition from a halide, a carbonyl or RuO4 too far uphill, by about half of its enthalpy's mean size, so a lack of growth, or etching, may be false even where they agree.", "doubt": "The precursor's carbon has no sink in the model's main runs, so any that stays shuts the face, and limits the growth by assumption. A lack of deposition by the precursor alone, or a window's upper end, is therefore no sign that it's stable. In the other limit, if its carbon can also become graphite with no barrier, which may be too easy, the precursor alone still stops up to 650 °C in rev-vdW-DF2. Other residues, or fragments that don't reach bare C, can still shut the face, so that is no sign of stability either. RhO2 leaves as fast as its vapour pressure in the model allows at 350 to 400 °C in RPBE. That rate is an upper bound, and the pressure can be several powers of ten off, so any etching, onset or end of growth there is unsure. Up to 400 °C the film is etched as RhO2 in only some functionals (375 to 400 °C in RPBE), so that may be their error. At 375 °C that gas's vapour pressure is about 1e-17 Pa in rev-vdW-DF2, 1e-23 Pa in r²SCAN+rVV10, 1e-18 Pa in optB88-vdW and 1e-5 Pa in RPBE. Whether rev-vdW-DF2 has a window rests on which adsorbates are assumed to crowd each other.", "rev-vdW-DF2": {"outcomes": {"50 °C": "no growth of Rh, with solid C favoured", "75 °C": "no growth of Rh", "100 °C": "no growth of Rh, with solid C favoured", "125 to 150 °C": "self-limited growth, with solid C favoured", "175 to 650 °C": "self-limited growth"}, "°C": [100, 150, 200, 250, 300, 350, 400], "Rh in a cycle": [0.13, 0.68, 2.8, 3.9, 3.7, 4.2, 4.0], "Rh from the precursor alone, with no sink for its carbon": [0, 0, 0, 0, 0, 0, 0], "Rh from the precursor alone, if its residues can form solids, and its carbon graphite, with no barrier": [0, 0, 0, 0, 0, 0, 0], "earlier_cycles_that_did_grow_where_the_last_doesn't,_if_ten_or_more": {"75 °C": 20, "100 °C": 18}, "C left in broken ligands by its first dose": [6.3, 7.3, 10, 12, 7.9, 7.4, 7.3], "at_100_°C_where_the_cycles_give_no_growth": {"left_on_each_nm2": {"O*": 7.9, "CF3CO*": 4.0, "CO*": 0.44, "CF3C(O)O*": 0.22}, "most_limiting_step": "CH3OH* → CH2OH* + H*, in the dose and purge of CH3OH. Its barrier on the bare face is 0.68 eV. Made ten times faster both ways, it raises the growth a few cycles later from 0.13 to 0.29, the most of 24 tried that pile up no residue. Over the last 20 of 200 more cycles the mean growth is 0.31 with that haste, and 0.13 without."}}, "r²SCAN+rVV10": {"outcomes": {"50 to 100 °C": "no growth of Rh, with solid C favoured", "125 to 200 °C": "self-limited growth, with solid C favoured", "225 to 650 °C": "self-limited growth"}, "°C": [100, 150, 200, 250, 300, 350, 400], "Rh in a cycle": [0, 0.74, 1.4, 4.0, 4.0, 4.5, 4.2], "Rh from the precursor alone, with no sink for its carbon": [0.015, 0.0063, 0, 0, 0, 0, 0], "Rh from the precursor alone, if its residues can form solids, and its carbon graphite, with no barrier": [0.026, 0.0074, 0, 0, 0, 0, 0], "C left in broken ligands by its first dose": [6.9, 7.1, 8.1, 12, 12, 7.8, 7.6], "at_100_°C_where_the_cycles_give_no_growth": {"left_on_each_nm2": {"O*": 14, "CF3C(O)O*": 1.8, "CC(CF3)O*": 1.8, "CH3CO*": 1.1}, "most_limiting_step": "The face is still slowly filling with F and O, of which the doses remove less than they bring."}}, "optB88-vdW": {"outcomes": {"50 to 125 °C": "no growth of Rh, with solid C favoured", "150 to 650 °C": "self-limited growth"}, "°C": [100, 150, 200, 250, 300, 350, 400], "Rh in a cycle": [0, 0.51, 3.5, 3.5, 3.3, 3.8, 3.8], "Rh from the precursor alone, with no sink for its carbon": [0, 0, 0, 0, 0, 0, 0], "Rh from the precursor alone, if its residues can form solids, and its carbon graphite, with no barrier": [0.0059, 0, 0, 0, 0, 0, 0], "still_changing_in_the_last_cycle": "125 °C", "C left in broken ligands by its first dose": [6.5, 8.0, 11, 11, 7.4, 7.2, 7.1], "at_125_°C_where_the_cycles_give_no_growth": {"left_on_each_nm2": {"O*": 8.0, "CF3C(O)O*": 3.2, "CF3CO*": 1.8}, "most_limiting_step": "CH3OH* → CH3O* + H*, in the dose and purge of CH3OH. Its barrier on the bare face is 0.85 eV. Made ten times faster both ways, it raises the growth a few cycles later from 0.036 to 0.36, the most of 22 tried that pile up no residue. Over the last 20 of 200 more cycles the mean growth is 0.18 with that haste, and 1.3e-05 without."}}, "RPBE": {"outcomes": {"50 to 100 °C": "no growth of Rh, with solid C favoured", "125 °C": "no growth of Rh", "150 to 300 °C": "no growth of Rh, with solid RhO2 favoured", "325 to 350 °C": "no growth of Rh", "375 to 650 °C": "etching"}, "°C": [100, 150, 200, 250, 300, 350, 400], "Rh in a cycle": [0, 0, 0, 0, 0, -0.07, -1.5], "Rh from the precursor alone, with no sink for its carbon": [0, 0, 0, 0, 0, 0, 0], "Rh from the precursor alone, if its residues can form solids, and its carbon graphite, with no barrier": [0, 0, 0, 0, 0, 0, 0], "C left in broken ligands by its first dose": [0.51, 0.56, 0.65, 1.6, 1.7, 1.5, 1.4], "at_350_°C_where_the_cycles_give_no_growth": {"left_on_each_nm2": {"O*": 8.0, "F*": 4.0}}}, "rev-vdW-DF2, if every adsorbate crowds every other": {"50 to 250 °C": "no growth of Rh, with solid C favoured", "275 to 400 °C": "no growth of Rh, with solid RhO2 favoured", "425 to 650 °C": "self-limited growth"}}, "one_simulated_cycle": {"about": "Cycle 3 of rev-vdW-DF2's simulation at 300 °C, on each nm². Only the largest amounts are given.", "doses": [{"dose": "Rh(hfac)(CO)2", "gases_given_off_less_taken_up": {"CO(g)": 14, "Rh(hfac)(CO)2(g)": -3.7, "CF3CHO(g)": 3.4, "CF2O(g)": 1.4, "H2(g)": 0.13, "HF(g)": 0.049, "CF4(g)": 0.019}, "left_after_its_purge": {"CF*": 7.7, "F*": 1.5}}, {"dose": "O2", "gases_given_off_less_taken_up": {"O2(g)": -13, "CO2(g)": 5.2, "CF2O(g)": 2.5}, "left_after_its_purge": {"O*": 14, "F*": 4.3}}, {"dose": "CH3OH", "gases_given_off_less_taken_up": {"H2(g)": 160, "CH3OH(g)": -84, "CO(g)": 72, "CO2(g)": 8.7, "H2O(g)": 4.9, "HF(g)": 4.3, "HCHO(g)": 0.055}, "left_after_its_purge": {"CO*": 3.4}}]}, "simulated_window_up_to_400_°C": {"rev-vdW-DF2": "175 to 400 °C", "r²SCAN+rVV10": "225 to 400 °C", "optB88-vdW": "150 to 400 °C", "RPBE": "none", "agreement": "The functionals disagree on whether there is one.", "rev-vdW-DF2, if every adsorbate crowds every other": "none", "rev-vdW-DF2, if the steps whose tops weren't found have no barrier": "175 to 400 °C", "what the precursor's own deposition leaves of each window if its carbon can also become graphite with no barrier": {"rev-vdW-DF2": "175 to 400 °C", "r²SCAN+rVV10": "225 to 400 °C", "optB88-vdW": "150 to 400 °C"}, "caveat": "Within rev-vdW-DF2's window, a long dose of the precursor by itself favours solid RhF3. It might go on decomposing on that solid, which the model can't show, so a real window may end far lower.", "solids_within_a_cycle": "At 300 °C rev-vdW-DF2 favours solid C after Rh(hfac)(CO)2, by 0.72 eV an atom; and RhO2 after O2, by 0.40 eV an atom; and C after CH3OH, by 0.21 eV an atom. The model keeps such atoms on top, for another dose to remove, so a real film may be less pure, or that solid.", "self-limited growth, without the window's other conditions": {"rev-vdW-DF2": "125 to 400 °C", "r²SCAN+rVV10": "125 to 400 °C", "optB88-vdW": "150 to 400 °C", "RPBE": "none"}}}